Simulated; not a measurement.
{"reaction": "GeH3(NEt2) → GeH4 + EtN=CHMe", "what": "β-Hydride elimination from NEt2 in (diethylamino)germane, in the gas", "ligands": {"NEt2": "diethylamido"}, "about": "Each species is calculated as one uncharged molecule in vacuum, in its lowest form found, whatever its form in a real solid, liquid or vapour. Molecules are chosen to fill series, and some have never been made.", "series": ["β-Hydride elimination from NEt2 in MH3(NEt2), in the gas", "β-Hydride elimination from X in GeH3X, in the gas", "β-Hydride elimination from NEt2 in Ge(NEt2)Z3, in the gas"], "method": {"program": "The DFT code, in Gaussian basis sets, with all electrons and scalar relativity (X2C).", "structures": "Shapes, conformers and spins were searched with the learned potential OrbMol-v2. The lowest few of each spin were then relaxed in PBE0-D3(BJ), which also gave the harmonic vibrations. That used x2c-TZVPPall on C and H, and the energies' basis on other atoms.", "energies": "Single points on those structures, each with a search for lower electronic states, in x2c-TZVPPall (quadruple zeta from K on) with added diffuse functions, and with no counterpoise correction. Open shells are unrestricted, and so is a singlet where that lowers it. Each species has the spin that is lowest in ωB97M-V, which is the main method. ωB97M(2) is a double hybrid.", "CCSD(T)": "On restricted Hartree–Fock orbitals, in x2c-TZVPPall, plus MP2's change on going to x2c-QZVPPall with added diffuse functions. Hf to Hg instead have cc-pwCVTZ-PP and cc-pwCVQZ-PP, with core potentials. The valence is correlated, with any shells just under it, and the rest is frozen. It isn't extrapolated to a complete basis.", "thermal_terms": "An ideal gas at 1 bar, of rigid rotors with PBE0-D3(BJ)'s unscaled harmonic vibrations. The entropy of modes under about 100 cm⁻¹ is damped by Grimme's formula. Only one conformer counts, so entropies and free energies of floppy molecules are rough. All the methods share these terms, and the spin–orbit shift.", "charges_and_bond_orders": "Intrinsic charges and spin populations come from the DFT code's own form of intrinsic atomic orbitals, and bond orders are Wiberg–Mayer indices in similar orbitals.", "spin_orbit_coupling": "Only degenerate radicals' first-order lowering is counted, from their PBE0 orbitals, or for a free atom from the DFT code's built-in PBE atom."}, "check_against_measurements": "This kind of step is unchecked, as the check had no such case. On 16 measured enthalpies of reductive elimination (of H2, CH4, SiH4 or a halogen, mostly from groups 13 and 14), ωB97M-V is off by a mean of 11 kJ/mol (3.7%), and passes the marks that were set beforehand.", "check_of_the_search": "Of 139 random reactions that were searched again, with 2.5 times the effort and other random starts, 0 of 263 species and 2 of 32 saddles came out over 4 kJ/mol lower. The largest fall in a barrier was 41 kJ/mol (13%). The reaction enthalpies moved by a mean of 0.1 kJ/mol (0.04%). That leaves out 1 whose repeat hadn't ended.", "products_less_reactants": {"enthalpy_at_298_K_kJ_per_mol": {"ωB97M-V": 63.8, "PBE0-D3(BJ)": 70.0, "r²SCAN-D4": 60.6, "ωB97M(2)": 65.1, "CCSD(T)": 64.3}, "agreement": "The 5 values agree on its sign. They span 9 kJ/mol, or 15% of ωB97M-V's.", "its_parts_kJ_per_mol": {"ωB97M-V electronic energy": 80.7, "spin–orbit shift": 0.0, "PBE0-D3(BJ) zero-point energy": -20.2, "heating to 298 K": 3.3}, "PBE0-D3(BJ)_entropy_at_298_K_J_per_mol_K": 151, "ωB97M-V_Gibbs_energy_at_1_bar_kJ_per_mol": {"298 K": 19, "500 K": -13, "700 K": -44}, "D3(BJ)_dispersion's_part_of_PBE0's_value_kJ_per_mol": 14.7}, "barrier": {"path": "One step, in the reactant's spin, in which a hydrogen moves from the ligand's β carbon to the centre, through a four-membered ring. No other mechanism was searched, and one may be faster.", "search": "It's the lowest found in 24 tries with the learned potential OrbMol-v2, refined in PBE0-D3(BJ). It was followed downhill to both sides in PBE0-D3(BJ) too.", "check_against_measurements": "This reaction counts as unchecked, as the check had too few cases like it. A check on 9 measured activation energies (of β-hydride elimination from alkyls of B, Al and Ga, and of the decay of SiH4, Si2H6 and GeH4) missed its marks, as only 5 gave a saddle in PBE0. With ωB97M-V added for such saddles, 9 of the same cases give one, and ωB97M-V is off by a mean of 10 kJ/mol (6.3%), and most on Si2H6, whose saddle lies under its products. Its changes between like molecules are 83% off, and too few are clear for a verdict.", "from_the_separate_reactants_to_the_saddle_without_tunnelling": {"enthalpy_at_298_K_kJ_per_mol": {"ωB97M-V": 310.4, "PBE0-D3(BJ)": 299.9, "r²SCAN-D4": 290.0, "ωB97M(2)": 316.7, "CCSD(T)": 316.8}, "agreement": "The 5 values agree on its sign. They span 27 kJ/mol, or 9% of ωB97M-V's.", "its_parts_kJ_per_mol": {"ωB97M-V electronic energy": 330.5, "spin–orbit shift": 0.0, "PBE0-D3(BJ) zero-point energy": -20.6, "heating to 298 K": 0.5}, "PBE0-D3(BJ)_entropy_at_298_K_J_per_mol_K": 4, "ωB97M-V_Gibbs_energy_at_1_bar_kJ_per_mol": {"298 K": 309, "500 K": 308, "700 K": 307}, "D3(BJ)_dispersion's_part_of_PBE0's_value_kJ_per_mol": -0.3}, "saddle_in_PBE0-D3(BJ)": {"imaginary_wavenumber_cm⁻¹": 905, "breaking": [{"bond": "C–H", "length_Å": 2.023, "order": 0.19}, {"bond": "Ge–N", "length_Å": 1.998, "order": 0.57}], "forming": [{"bond": "Ge–H", "length_Å": 1.908, "order": 0.43}], "moving_hydrogen's_intrinsic_charge_e": -0.34, "centre's_intrinsic_charge_e": 0.53, "atoms_Å": "Ge 0.000 0.000 0.000; H -1.115 -0.378 -0.997; H 0.522 1.427 0.174; H -0.778 -0.244 1.354; C 1.692 -0.838 2.918; C 2.371 -1.042 1.580; N 1.423 -1.304 0.516; C 1.794 -1.807 -0.626; C 3.140 -2.339 -0.941; H 1.027 0.025 2.902; H 1.097 -1.711 3.190; H 2.446 -0.676 3.690; H 3.075 -1.876 1.654; H 2.959 -0.149 1.324; H 1.174 -0.092 -1.501; H 1.014 -2.057 -1.331; H 3.195 -3.390 -0.635; H 3.939 -1.794 -0.444; H 3.294 -2.305 -2.019"}}, "rates": {"method": "Transition-state theory for this one path, with no tunnelling or recrossing. It's capped where the step or its reverse would outrun the collisions of hard spheres 5 Å across. It's the forward rate alone, in the high-pressure limit, so a small molecule at a reactor's pressure can be far slower, and a surface far faster. The rates aren't checked against measurements, and an error of 10 kJ/mol changes one 8-fold at 300 °C. The methods share their entropies, whose error can be tenfold too, and isn't in the spread.", "200 °C": {"log10_of_the_rate_per_s": {"ωB97M-V": -21.0, "PBE0-D3(BJ)": -19.9, "r²SCAN-D4": -18.8, "ωB97M(2)": -21.7, "CCSD(T)": -21.7}, "spread_across_methods_in_powers_of_ten": 2.9, "in_ωB97M-V": {"set_by": "the saddle", "ΔH_kJ_per_mol": 311, "log10_of_the_prefactor_of_exp(−ΔH/RT)_per_s": 13.3}}, "300 °C": {"log10_of_the_rate_per_s": {"ωB97M-V": -15.0, "PBE0-D3(BJ)": -14.0, "r²SCAN-D4": -13.1, "ωB97M(2)": -15.5, "CCSD(T)": -15.5}, "spread_across_methods_in_powers_of_ten": 2.4, "in_ωB97M-V": {"set_by": "the saddle", "ΔH_kJ_per_mol": 311, "log10_of_the_prefactor_of_exp(−ΔH/RT)_per_s": 13.4}}, "400 °C": {"log10_of_the_rate_per_s": {"ωB97M-V": -10.7, "PBE0-D3(BJ)": -9.9, "r²SCAN-D4": -9.1, "ωB97M(2)": -11.2, "CCSD(T)": -11.2}, "spread_across_methods_in_powers_of_ten": 2.1, "in_ωB97M-V": {"set_by": "the saddle", "ΔH_kJ_per_mol": 311, "log10_of_the_prefactor_of_exp(−ΔH/RT)_per_s": 13.5}}}, "species": [{"species": "GeH3(NEt2)", "name": "(diethylamino)germane", "formula": "C4H13GeN", "spin": "singlet", "starts_relaxed": {"by the learned potential": 32, "by DFT, until clearly higher": 3}, "in_PBE0-D3(BJ)": {"bonds_to_the_centre": [{"ligand": "H", "count": 2, "distances_Å": {"Ge–H": 1.527}, "bond_order": 0.96, "relaxed_force_constant_N_per_m": 270, "ligand's_intrinsic_charge_e": -0.09}, {"ligand": "H", "count": 1, "distances_Å": {"Ge–H": 1.54}, "bond_order": 0.92, "relaxed_force_constant_N_per_m": 251, "ligand's_intrinsic_charge_e": -0.12}, {"ligand": "NEt2", "count": 1, "distances_Å": {"Ge–N": 1.84}, "bond_order": 0.88, "relaxed_force_constant_N_per_m": 317, "ligand's_intrinsic_charge_e": -0.3}], "angles_degrees": {"H–Ge–H": [108, 110], "H–Ge–N": [106, 110, 113]}, "centre's_charge_e": {"intrinsic": 0.6, "Bader": 1.59}, "dipole_moment_D": 0.65, "highest_filled_level_eV": -6.12, "orbital_gap_eV": 5.89, "zero_point_energy_kJ_per_mol": 426.0, "entropy_at_298_K_J_per_mol_K": 396, "strongest_harmonic_infrared_bands_[cm⁻¹,km/mol]": [[848, 166], [2084, 142], [2156, 219], [2949, 69], [3115, 71]], "atoms_Å": "Ge 0.000 0.000 0.000; H -0.654 -0.087 -1.378; H 1.057 1.120 0.009; H -1.046 0.317 1.066; C 1.079 -1.275 2.728; C 1.650 -1.798 1.425; N 0.729 -1.660 0.314; C 1.114 -2.419 -0.862; C 2.374 -1.949 -1.579; H 0.925 -0.193 2.699; H 0.120 -1.746 2.947; H 1.766 -1.480 3.550; H 1.870 -2.867 1.536; H 2.618 -1.305 1.239; H 0.276 -2.409 -1.564; H 1.243 -3.465 -0.555; H 3.247 -1.985 -0.926; H 2.263 -0.922 -1.935; H 2.581 -2.582 -2.445"}}, {"species": "GeH4", "name": "germane", "formula": "H4Ge", "spin": "singlet", "starts_relaxed": {"by the learned potential": 16, "by DFT, until clearly higher": 3}, "in_PBE0-D3(BJ)": {"bonds_to_the_centre": [{"ligand": "H", "count": 4, "distances_Å": {"Ge–H": 1.525}, "bond_order": 0.98, "relaxed_force_constant_N_per_m": 272, "ligand's_intrinsic_charge_e": -0.08}], "angles_degrees": {"H–Ge–H": [109, 110]}, "centre's_charge_e": {"intrinsic": 0.33, "Bader": 1.37}, "dipole_moment_D": 0.0, "highest_filled_level_eV": -9.63, "orbital_gap_eV": 9.37, "zero_point_energy_kJ_per_mol": 77.8, "entropy_at_298_K_J_per_mol_K": 217, "strongest_harmonic_infrared_bands_[cm⁻¹,km/mol]": [[822, 287], [2170, 375]], "atoms_Å": "Ge 0.000 0.000 0.000; H 1.116 -0.824 -0.632; H 0.448 1.453 0.119; H -0.317 -0.553 1.386; H -1.247 -0.076 -0.874"}}, {"species": "EtN=CHMe", "name": "N-ethylethanimine", "formula": "C4H9N", "smiles": "CC=NCC", "spin": "singlet"}], "run_times": ["search over shapes, conformers and spins, with the learned potential OrbMol-v2, 3 runs (5 to 19 atoms): 17 to 123 s each on 4 vCPUs (AMD EPYC).", "PBE0-D3(BJ) relaxations and vibrations, in the DFT code (19 atoms): 231 s on 8 vCPUs (AMD EPYC).", "single points in four functionals, with PBE0's charges and bond orders, in the DFT code, 2 runs (19 atoms): 88 to 115 s each on 8 vCPUs (AMD EPYC).", "PBE0-D3(BJ) relaxations and vibrations, in the DFT code, 2 runs (5 to 14 atoms): 23 to 30 s each on 4 vCPUs (AMD EPYC).", "single points in four functionals, with PBE0's charges and bond orders, in the DFT code, 2 runs (5 to 14 atoms): 11 to 47 s each on 4 vCPUs (AMD EPYC).", "CCSD(T) in a triple-zeta basis, and MP2 in a quadruple-zeta one, in the DFT code, 3 runs (14 to 19 atoms): 19 to 236 s each on 16 vCPUs (AMD EPYC).", "CCSD(T) in a triple-zeta basis, and MP2 in a quadruple-zeta one, in the DFT code (5 atoms): 5 s on 4 vCPUs (AMD EPYC).", "search for the saddle point, with the learned potential OrbMol-v2 (19 atoms): 369 s on 4 vCPUs (AMD EPYC).", "PBE0-D3(BJ) saddle search and vibrations, in the DFT code (19 atoms): 422 s on 8 vCPUs (AMD EPYC)."]}